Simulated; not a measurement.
{"formula": "SrCoRuO6", "space_group": "P312", "property": "magnetic ground state among collinear orders", "method": {"name": "r²SCAN+U (U = 2.3 eV on Co)", "program": "dft", "known_error": "On oxides and halides with a U in our tests, it told rightly whether a magnet has a net moment or is an antiferromagnet in 158 of 184, missed measured ordered moments by 0.3 μB on average, and gave an order to 10 of 11 that really have none. Its competing phases and elements may have used one too. Put on one zero, their energies agreed within 0.13 meV per atom in nine of ten, but about one magnetic run in fifty ended in another state."}, "notes": ["The moments are spins alone, and a site's is that within a sphere whose radius is about 0.4 of its atom's shortest bond. That holds only a third to three quarters of a 4d or 5d ion's spin."], "caution": "Some of these results are doubtful; see the notes after them.", "values": {"magnetic_order": "antiferromagnetic", "kind_of_order_is_decided_in_this_method": true, "net_moment_μB_per_formula_unit": 0.0, "site_moments_μB": {"Co": [0.11, -0.11], "Ru": [0.58, -0.58], "O": [0.04, -0.04]}, "list_of_orders": [{"order": "the ground state's order (spins opposed in none of the Ru–Ru pairs at 5.02 Å and all at 5.30 Å)", "energy_meV_per_magnetic_atom": -7.2}, {"order": "spins opposed in 2/3 of the Ru–Ru pairs at 5.02 Å and all at 5.30 Å", "energy_meV_per_magnetic_atom": -3.1}, {"order": "parallel spins", "energy_meV_per_magnetic_atom": 0}, {"order": "spins opposed in 2/3 of the Ru–Ru pairs at 5.02 Å and half at 5.30 Å", "energy_meV_per_magnetic_atom": 0.3}]}, "structure": {"cell": {"a": 5.022, "c": 5.294}, "sites": [["Sr", "1a", 0, 0, 0], ["Co", "1d", "1/3", "2/3", 0.5], ["Ru", "1f", "2/3", "1/3", 0.5], ["O", "6l", 0.0028, 0.3909, 0.698]], "relaxed_in": "r²SCAN+U (U = 2.3 eV on Co)", "starting_structure": "a calculated one from the Alexandria database"}, "ground_state": {"method": "r²SCAN+U", "program": "dft", "energy_above_hull_meV_per_atom": 50}, "notes_on_the_results": {"notes": ["By their coarse meshes of k-points, the list's energies can be several meV off.", "Spins are parallel out to 5.02 Å, and opposed in all of the Ru–Ru pairs at 5.29 Å and in all at 7.30 Å. The spins form alternating (001) layers, 5.3 Å apart.", "This is the lowest state found from 11 collinear starts. The list's distances and energies, per Ru, are from rougher runs with fewer k-points, on the structure relaxed from parallel spins. With the two compared states relaxed and with the full k-points, this state lies 7.2 meV per Ru below parallel spins. The list leaves out further states, from +4.1 up.", "A run that starts from free atoms' orbitals, with high parallel spins, ends instead in a metal. That lies 53 meV per atom above the lowest state that a search of the orbitals finds, with both on a starting guess that a learned potential had relaxed and DFT hadn't.", "The crystal has moments on Ru, which has no U, and in our tests on such compounds the gap in r²SCAN+U was typically a third of HSE06's.", "The ground state leaves out spin–orbit coupling, which is strong on Ru, and can change or remove the moments, and with them the order and any gap."]}}